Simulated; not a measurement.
{"formula": "La2MgPtO6", "space_group": "P2_1/c", "property": "dielectric response", "method": {"name": "r²SCAN perturbation theory, at 0 K", "program": "dft"}, "notes": ["The indices and the reflectance, at normal incidence, hold well below the gap and above the vibrations, and the polarisability is by Clausius and Mossotti's relation. A single permittivity is a mean over directions, and the single index and the reflectance follow from the mean electronic permittivity. The principal indices are listed lowest first, and the birefringence is their spread.", "Tensors have x along a and y in the plane of a and b, and a Born tensor is that of the atom at its site's listed position, with a row for each direction of the field. An element's sites are numbered in the structure's order.", "The listed frequencies are harmonic, at Γ and transverse, with each degenerate set given once. Stability away from Γ wasn't calculated.", "The values leave out spin–orbit coupling.", "The remaining notes are on the crystal's structure and ground state.", "In our tests on compounds of Rh, Ir, Pd, Pt or Au with oxygen or a halogen, the gap in r²SCAN was typically 30 to 50% narrower than HSE06's, which may itself be too wide."], "caution": "Some of these results are doubtful; see the notes after them.", "values": {"static_permittivity": 18.9, "electronic_permittivity": 5.03, "ionic_permittivity": 13.9, "refractive_index": 2.24, "principal_refractive_indices": [2.227, 2.241, 2.257], "birefringence": 0.03, "reflectance_below_the_gap": 0.147, "electronic_polarisability_Å3_per_formula_unit": 17.1, "static_permittivity_tensor": [[19.0, 0, -0.1], [0, 19.2, 0], [-0.1, 0, 18.6]], "electronic_permittivity_tensor": [[5.06, 0, -0.06], [0, 5.02, 0], [-0.06, 0, 4.99]], "born_charges_e": [{"site": "La", "mean": 4.31, "tensor": [[4.48, -0.31, -0.25], [-0.24, 4.28, 0.06], [0.16, 0.31, 4.17]]}, {"site": "Mg", "mean": 2.55, "tensor": [[2.52, -0.23, 0.36], [0.21, 2.59, 0.07], [-0.29, 0.13, 2.54]]}, {"site": "Pt", "mean": 2.33, "tensor": [[2.38, 0.06, 0.16], [-0.23, 2.24, -0.01], [-0.28, 0.13, 2.37]]}, {"site": "O1", "mean": -2.26, "tensor": [[-2.29, -0.22, -0.36], [-0.25, -1.85, 0.17], [-0.34, 0.09, -2.63]]}, {"site": "O2", "mean": -2.25, "tensor": [[-2.55, 0.29, 0.14], [0.27, -2.18, -0.05], [0.24, -0.02, -2.02]]}, {"site": "O3", "mean": -2.24, "tensor": [[-2.08, -0.29, 0.22], [-0.31, -2.66, 0.39], [0.23, 0.37, -1.98]]}], "infrared_active_frequencies_cm-1": [81, 121, 123, 135, 135, 138, 147, 150, 166, 279, 281, 289, 296, 308, 309, 325, 333, 335, 342, 357, 377, 383, 393, 398, 402, 434, 460, 577, 577, 586, 592, 593, 607], "permittivity_that_each_adds": [0.01, 1.02, 0.41, 1.0, 1.44, 2.53, 1.62, 1.01, 0.03, 0.0, 0.0, 0.16, 0.33, 0.17, 0.27, 0.33, 0.07, 0.14, 0.14, 0.66, 0.05, 0.0, 0.61, 0.0, 0.89, 0.02, 0.04, 0.0, 0.35, 0.33, 0.28, 0.0, 0.02], "other_optical_frequencies_cm-1": [87, 97, 132, 134, 148, 159, 163, 192, 197, 238, 266, 307, 307, 356, 369, 375, 382, 452, 613, 613, 616, 646, 671, 675], "highest_polar_longitudinal_frequency_cm-1": 676}, "structure": {"cell": {"a": 5.589, "b": 5.642, "c": 9.692, "beta": 125.23}, "sites": [["La", "4e", 0.2589, 0.0414, 0.7498], ["Mg", "2a", 0, 0, 0], ["Pt", "2d", 0.5, 0, 0.5], ["O", "4e", 0.1695, 0.0187, 0.2519], ["O", "4e", 0.2567, 0.7087, 0.0443], ["O", "4e", 0.3372, 0.2129, 0.0446]], "relaxed_in": "r²SCAN", "starting_structure": "a calculated one from the Open Quantum Materials Database"}, "ground_state": {"method": "r²SCAN", "program": "dft", "energy_above_hull_meV_per_atom": 0, "magnetic_order": "none"}, "notes_on_the_results": {"notes": ["The k-mesh may be coarse for the vibrations. It wasn't refined further, since a small error in their forces would change the static permittivity by under 4%.", "Of the 13.9 that the ions add to the mean permittivity, 2.53 comes from the vibration at 138 cm⁻¹ (kinetic energy 46% La and 42% Pt), 1.62 from that at 147 cm⁻¹ (61% La, 24% Pt and 10% O) and 1.44 from that at 135 cm⁻¹ (45% La, 38% Pt and 13% O). The lowest vibration that adds 0.1 or more is at 121 cm⁻¹ (67% La and 25% Pt), and adds 1.02. The polar vibrations' mean frequency, weighted by what each adds and taken over inverse squares, is 164 cm⁻¹.", "The lowest optical vibration's kinetic energy is 84% La, and the highest one's 100% O.", "The structure's symmetry forbids piezoelectricity."], "on_the_method": {"known_error": "In our tests against measurements, in r²SCAN, electronic permittivities over 5, in transition metals' compounds, were typically 16% too high (12 crystals), and static ones under 20 in those compounds were 13% off (10, mostly measured at room temperature)."}}, "run_times": {"this_property": ["r²SCAN DFPT Γ-point phonons, permittivity and Born charges with their ground state (20 atoms, 75 k-points, further k-points of its own for the field's response): 63 s on 16 vCPUs (AMD EPYC)."]}}